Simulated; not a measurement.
{"material": "amorphous Al₂Ba₂O₅ on Ge", "family": "amorphous insulators on silicon, germanium and other cubic channels", "design": {"channel": "Ge", "host": "Ba", "guest": "Al", "share": 0.5, "nitrogen": 0}, "what": "one periodic stack of amorphous Al₂Ba₂O₅ and Ge(001), with two interfaces", "formula": "Al28Ba28Ge88O86", "method": "A stack is periodic, with two abrupt interfaces on Ge(001), and has no native oxide, interlayer, hydrogen or fixed charge. The insulator has just enough extra anions to take the electrons of the faces' cut bonds. The insulator was melted and quenched between the faces by the learned potential PET-MAD, with every mass set to 25 u, under restraints that keep the channel whole, its back bonds free of anions, the anions apart and the film unpolarised. Then r²SCAN relaxed it for up to about eight steps at one k-point, with the channel's inner planes held, and lined up the two sides by the potentials at their atoms. The insulator's edges are medians over 6 cells of the glass alone, which PET-MAD quenched and r²SCAN relaxed. They are from PBE0 with 1/ε∞ of exact exchange, in one snapshot of PET-MAD's zero-point and 300 K vibrations. The channel's edges are HSE06's at r²SCAN's lattice, with the valence edge raised as spin–orbit coupling raises r²SCAN's. The code is our DFT code, but for the channel's lattice and spin–orbit shift and the glass's ε∞, which are VASP's.", "check_against_measurements": {"summary": "This method failed its check, against internal photoemission from one group on 12 channels and photoemission from seven groups on silicon. Between channels, a change in the insulator's conduction edge over the channel's valence edge was 0.68 eV off (root mean square), where 0.5 was allowed and predicting no change gives 0.70. A change of insulator was 0.69 eV off for electrons, against 0.64, and 0.87 for holes, against 0.92. Without silica, both were about twice as far off as predicting no change. Against internal photoemission, the conduction edges of insulators other than silica lay 0.5 eV too low on silicon, on average, and 0.5 eV too high on germanium. Barriers for holes were 0.7 eV too high on average, and Al₂O₃'s and HfO₂'s on silicon 0.9 to 2.3 eV too high. Nine of the alloy channels weren't compared, SiGe among them. The channel's gap, which the barrier for electrons subtracts, is unchecked, as are the density, the permittivity and the bonds.", "properties": {}}, "caveats": ["The potential feels no long-range field, and it sets where the ions near the interface end up, and so the interface's dipole. Melting eight pairs again in r²SCAN moved their mean barriers by up to 0.7 eV, and the standard errors leave that out.", "A stack has a gap if r²SCAN gives it over 0.3 eV at its one k-point. The others are averaged in, and the mean is unsound if they are the majority.", "By our own rule, a cell is partly crystallised if its cations' strongest Bragg peak is over half a perfect crystal's. Glassy ones have 0.15 to 0.4 of it, and some lie between.", "The hybrid's gaps of these glasses can miss those of real films by about 2 eV either way. Silica's is 9.9 eV against a measured 8.9 (Afanas'ev and Stesmans, 2000)."], "against_photoemission": "This very pair wasn't compared. In the check's Al₂O₃ on Ge, the insulator's conduction edge over the channel's valence edge is 0.58 eV above one group's measured value, and the barrier for holes is 0.48 eV above what follows from that group's gap of the insulator. This design may miss by another amount.", "this_stack": {"electron_barrier_ev": 2.608, "hole_barrier_ev": 2.328, "r2scan_gap_at_one_k_point_ev": 0.921}, "mean_of_all_stacks": {"electron_barrier_ev": 2.662, "hole_barrier_ev": 2.274, "percent_with_a_gap": 70.0}, "partly_crystallised": false, "strongest_bragg_peak_of_the_cations": 0.159, "mean_atom_of_the_channel_faces": {"bonds_to_insulator_anions": 2.0, "bonds_to_insulator_cations": 0.0, "bonds_along_the_face": 0.0, "share_with_under_four_bonds": 0.0}, "largest_force_left_ev_angstrom": 0.053, "quench_ps": 13.8, "structure_from_learned_potential": {"lattice_angstrom": [[11.361, 0.0, 0.0], [0.0, 11.361, 0.0], [0.0, 0.0, 34.998]], "sites_fractional": [["Ge", 0.0253, 0.0143, 0.4081], ["Ge", 0.2293, 0.2459, 0.4085], ["Ge", 0.0197, 0.5254, 0.4018], ["Ge", 0.2342, 0.7371, 0.3991], ["Ge", 0.5315, 0.0305, 0.4132], ["Ge", 0.7471, 0.2391, 0.4078], ["Ge", 0.5053, 0.5026, 0.4037], ["Ge", 0.7103, 0.7224, 0.411], ["Ge", 0.1241, 0.377, 0.3643], ["Ge", 0.3799, 0.1314, 0.3709], ["Ge", 0.1265, 0.8826, 0.3629], ["Ge", 0.3723, 0.618, 0.363], ["Ge", 0.6304, 0.3716, 0.3661], ["Ge", 0.8794, 0.1204, 0.3678], ["Ge", 0.6248, 0.8799, 0.3699], ["Ge", 0.8636, 0.6294, 0.3678], ["Ge", 0.9976, 0.2489, 0.3257], ["Ge", 0.2579, 0.0068, 0.3259], ["Ge", 0.995, 0.7524, 0.3259], ["Ge", 0.2487, 0.4969, 0.3232], ["Ge", 0.4997, 0.2502, 0.3264], ["Ge", 0.7509, 0.998, 0.3267], ["Ge", 0.5008, 0.7535, 0.3266], ["Ge", 0.7506, 0.5002, 0.3254], ["Ge", 0.125, 0.125, 0.284], ["Ge", 0.375, 0.375, 0.284], ["Ge", 0.125, 0.625, 0.284], ["Ge", 0.375, 0.875, 0.284], ["Ge", 0.625, 0.125, 0.284], ["Ge", 0.875, 0.375, 0.284], ["Ge", 0.625, 0.625, 0.284], ["Ge", 0.875, 0.875, 0.284], ["Ge", 0.0, 0.0, 0.2435], ["Ge", 0.25, 0.25, 0.2435], ["Ge", 0.0, 0.5, 0.2435], ["Ge", 0.25, 0.75, 0.2435], ["Ge", 0.5, 0.0, 0.2435], ["Ge", 0.75, 0.25, 0.2435], ["Ge", 0.5, 0.5, 0.2435], ["Ge", 0.75, 0.75, 0.2435], ["Ge", 0.125, 0.375, 0.2029], ["Ge", 0.375, 0.125, 0.2029], ["Ge", 0.125, 0.875, 0.2029], ["Ge", 0.375, 0.625, 0.2029], ["Ge", 0.625, 0.375, 0.2029], ["Ge", 0.875, 0.125, 0.2029], ["Ge", 0.625, 0.875, 0.2029], ["Ge", 0.875, 0.625, 0.2029], ["Ge", 0.0, 0.25, 0.1623], ["Ge", 0.25, 0.0, 0.1623], ["Ge", 0.0, 0.75, 0.1623], ["Ge", 0.25, 0.5, 0.1623], ["Ge", 0.5, 0.25, 0.1623], ["Ge", 0.75, 0.0, 0.1623], ["Ge", 0.5, 0.75, 0.1623], ["Ge", 0.75, 0.5, 0.1623], ["Ge", 0.125, 0.125, 0.1217], ["Ge", 0.375, 0.375, 0.1217], ["Ge", 0.125, 0.625, 0.1217], ["Ge", 0.375, 0.875, 0.1217], ["Ge", 0.625, 0.125, 0.1217], ["Ge", 0.875, 0.375, 0.1217], ["Ge", 0.625, 0.625, 0.1217], ["Ge", 0.875, 0.875, 0.1217], ["Ge", 0.9987, 0.9988, 0.08], ["Ge", 0.256, 0.2498, 0.0803], ["Ge", 0.0037, 0.4967, 0.0796], ["Ge", 0.2561, 0.7487, 0.0814], ["Ge", 0.5056, 0.9946, 0.08], ["Ge", 0.7523, 0.251, 0.0793], ["Ge", 0.5018, 0.4992, 0.0803], ["Ge", 0.757, 0.748, 0.0785], ["Ge", 0.1411, 0.3821, 0.0387], ["Ge", 0.3846, 0.1242, 0.0405], ["Ge", 0.1278, 0.869, 0.0423], ["Ge", 0.391, 0.6364, 0.0399], ["Ge", 0.6303, 0.381, 0.0389], ["Ge", 0.8809, 0.1292, 0.0376], ["Ge", 0.6323, 0.8743, 0.0368], ["Ge", 0.8851, 0.6206, 0.0372], ["Ge", 0.0354, 0.2366, 0.0006], ["Ge", 0.2356, 0.0137, 0.0052], ["Ge", 0.0395, 0.7228, 0.9991], ["Ge", 0.2595, 0.5258, 0.9993], ["Ge", 0.5248, 0.2343, 0.9998], ["Ge", 0.741, 0.0175, 0.9962], ["Ge", 0.5278, 0.7375, 0.9932], ["Ge", 0.739, 0.5189, 0.9964], ["O", 0.6442, 0.137, 0.4304], ["Al", 0.6488, 0.1229, 0.5735], ["Ba", 0.9249, 0.8881, 0.6754], ["Al", 0.5005, 0.135, 0.801], ["O", 0.2059, 0.6112, 0.6535], ["O", 0.2247, 0.5526, 0.7595], ["O", 0.1216, 0.7623, 0.7904], ["O", 0.6282, 0.1501, 0.7717], ["Al", 0.6203, 0.912, 0.8315], ["Al", 0.7687, 0.6755, 0.5041], ["O", 0.4036, 0.3332, 0.5198], ["O", 0.8771, 0.7782, 0.516], ["O", 0.0502, 0.68, 0.5731], ["O", 0.8135, 0.3028, 0.4492], ["Ba", 0.4933, 0.6476, 0.7883], ["Al", 0.5832, 0.4895, 0.6487], ["O", 0.5688, 0.968, 0.7183], ["O", 0.9422, 0.3575, 0.5155], ["O", 0.6837, 0.967, 0.8742], ["Ba", 0.273, 0.6691, 0.5895], ["O", 0.9955, 0.4845, 0.449], ["O", 0.0715, 0.0543, 0.821], ["Ba", 0.7919, 0.2572, 0.927], ["O", 0.8588, 0.3589, 0.8067], ["Ba", 0.2581, 0.9834, 0.474], ["O", 0.5371, 0.2381, 0.5777], ["Al", 0.0425, 0.0387, 0.869], ["O", 0.4674, 0.1765, 0.6605], ["O", 0.012, 0.2789, 0.9527], ["Al", 0.3904, 0.3758, 0.9296], ["O", 0.0743, 0.3527, 0.7687], ["O", 0.3886, 0.0932, 0.768], ["Al", 0.5704, 0.2544, 0.6303], ["O", 0.4807, 0.3928, 0.6263], ["Ba", 0.1749, 0.1444, 0.7502], ["O", 0.2746, 0.3267, 0.7238], ["Al", 0.4234, 0.9706, 0.7355], ["O", 0.6349, 0.131, 0.982], ["O", 0.8139, 0.049, 0.7229], ["O", 0.1576, 0.6324, 0.9798], ["O", 0.3888, 0.837, 0.7578], ["Ba", 0.3592, 0.0247, 0.5669], ["O", 0.2961, 0.6162, 0.8337], ["O", 0.2831, 0.8378, 0.5277], ["O", 0.6943, 0.3067, 0.8638], ["O", 0.8616, 0.8089, 0.8896], ["Al", 0.6505, 0.5992, 0.5709], ["Ba", 0.4366, 0.6903, 0.4892], ["O", 0.8898, 0.5634, 0.766], ["O", 0.4029, 0.9377, 0.6296], ["O", 0.1149, 0.1023, 0.5555], ["Ba", 0.6762, 0.651, 0.8986], ["O", 0.6904, 0.1399, 0.6219], ["O", 0.4787, 0.2725, 0.9536], ["O", 0.0589, 0.643, 0.8928], ["O", 0.6225, 0.4867, 0.8272], ["Al", 0.7634, 0.4274, 0.838], ["Ba", 0.8342, 0.1404, 0.8126], ["Al", 0.9142, 0.653, 0.5977], ["O", 0.8049, 0.5804, 0.5696], ["O", 0.7144, 0.9292, 0.7902], ["O", 0.0598, 0.5306, 0.8222], ["O", 0.8583, 0.7882, 0.6163], ["Al", 0.2088, 0.9804, 0.9152], ["Ba", 0.1629, 0.3506, 0.5406], ["O", 0.3105, 0.0076, 0.7017], ["Ba", 0.4975, 0.3068, 0.7243], ["Al", 0.5528, 0.3659, 0.8516], ["Al", 0.1765, 0.6246, 0.8019], ["Al", 0.1646, 0.4295, 0.7355], ["Al", 0.8815, 0.4252, 0.4757], ["O", 0.7281, 0.7586, 0.4588], ["O", 0.0852, 0.9018, 0.8944], ["O", 0.2691, 0.5305, 0.4932], ["Al", 0.9674, 0.4495, 0.7877], ["O", 0.6881, 0.3617, 0.6484], ["O", 0.1264, 0.1331, 0.4229], ["O", 0.7755, 0.983, 0.9486], ["O", 0.2611, 0.3147, 0.9137], ["O", 0.0505, 0.3708, 0.882], ["O", 0.7784, 0.4613, 0.953], ["Al", 0.6826, 0.0179, 0.748], ["O", 0.2799, 0.7882, 0.4432], ["O", 0.776, 0.529, 0.487], ["O", 0.486, 0.9753, 0.4572], ["O", 0.5711, 0.4757, 0.5548], ["O", 0.6405, 0.6332, 0.9799], ["O", 0.9451, 0.5478, 0.6342], ["Al", 0.3568, 0.0612, 0.6565], ["Al", 0.8105, 0.9519, 0.9003], ["Al", 0.4518, 0.3864, 0.5708], ["O", 0.0075, 0.7016, 0.694], ["O", 0.4685, 0.4454, 0.4493], ["O", 0.5835, 0.7653, 0.8397], ["Al", 0.0023, 0.5151, 0.8709], ["O", 0.4672, 0.2741, 0.8216], ["O", 0.002, 0.963, 0.4541], ["Ba", 0.8549, 0.1934, 0.6684], ["O", 0.3204, 0.9192, 0.8885], ["Ba", 0.2785, 0.9121, 0.8183], ["O", 0.0557, 0.2856, 0.6079], ["O", 0.5029, 0.0145, 0.8314], ["Ba", 0.8557, 0.3701, 0.5861], ["O", 0.8483, 0.5286, 0.8643], ["O", 0.3111, 0.4484, 0.5804], ["O", 0.5845, 0.6295, 0.419], ["O", 0.4898, 0.7826, 0.9473], ["O", 0.7497, 0.1506, 0.5366], ["O", 0.5874, 0.9846, 0.5661], ["O", 0.8992, 0.0683, 0.883], ["O", 0.1146, 0.6445, 0.414], ["Ba", 0.9459, 0.1433, 0.5006], ["Ba", 0.6798, 0.9367, 0.5028], ["Ba", 0.3035, 0.6839, 0.9057], ["O", 0.3466, 0.4977, 0.9582], ["Ba", 0.6235, 0.332, 0.5002], ["O", 0.9961, 0.0477, 0.6302], ["Al", 0.3465, 0.4063, 0.4789], ["O", 0.1399, 0.1184, 0.9], ["O", 0.1322, 0.1197, 0.9896], ["O", 0.2655, 0.2942, 0.4546], ["Al", 0.1161, 0.2717, 0.9147], ["Ba", 0.9862, 0.8947, 0.5665], ["O", 0.2763, 0.9648, 0.9597], ["O", 0.9862, 0.7896, 0.9584], ["Ba", 0.6106, 0.8793, 0.6323], ["O", 0.2426, 0.1266, 0.6281], ["Al", 0.9991, 0.7749, 0.9091], ["Al", 0.0609, 0.5816, 0.6666], ["Ba", 0.2579, 0.3776, 0.8392], ["Ba", 0.2498, 0.3648, 0.6469], ["Ba", 0.9038, 0.7495, 0.8052], ["Al", 0.1, 0.1371, 0.6062], ["O", 0.4626, 0.4241, 0.8879], ["O", 0.5772, 0.5155, 0.698], ["O", 0.6066, 0.6172, 0.6195], ["O", 0.6366, 0.7034, 0.5322], ["Ba", 0.229, 0.7475, 0.7142], ["Ba", 0.5024, 0.0045, 0.9168], ["Ba", 0.0892, 0.6814, 0.4928], ["Ba", 0.8133, 0.5514, 0.7009], ["O", 0.0715, 0.4548, 0.6961]]}, "structure_after_r2scan": {"lattice_angstrom": [[11.361, 0.0, 0.0], [0.0, 11.361, 0.0], [0.0, 0.0, 34.998]], "sites_fractional": [["Ge", 0.0231, 0.0116, 0.4064], ["Ge", 0.2263, 0.2428, 0.4065], ["Ge", 0.016, 0.5231, 0.4024], ["Ge", 0.2294, 0.7334, 0.399], ["Ge", 0.5248, 0.0288, 0.4113], ["Ge", 0.7411, 0.236, 0.4063], ["Ge", 0.5022, 0.5019, 0.4032], ["Ge", 0.7057, 0.7209, 0.4098], ["Ge", 0.1208, 0.3772, 0.3642], ["Ge", 0.3772, 0.1313, 0.3695], ["Ge", 0.125, 0.879, 0.3621], ["Ge", 0.3684, 0.6159, 0.363], ["Ge", 0.6273, 0.3716, 0.3657], ["Ge", 0.8763, 0.1194, 0.3672], ["Ge", 0.6215, 0.8786, 0.3692], ["Ge", 0.8608, 0.626, 0.3682], ["Ge", 0.9965, 0.2478, 0.3251], ["Ge", 0.2557, 0.0049, 0.325], ["Ge", 0.9929, 0.7493, 0.3255], ["Ge", 0.2465, 0.4954, 0.3227], ["Ge", 0.4988, 0.2496, 0.3253], ["Ge", 0.7488, 0.9965, 0.3258], ["Ge", 0.4984, 0.7508, 0.326], ["Ge", 0.7493, 0.499, 0.3247], ["Ge", 0.125, 0.125, 0.284], ["Ge", 0.375, 0.375, 0.284], ["Ge", 0.125, 0.625, 0.284], ["Ge", 0.375, 0.875, 0.284], ["Ge", 0.625, 0.125, 0.284], ["Ge", 0.875, 0.375, 0.284], ["Ge", 0.625, 0.625, 0.284], ["Ge", 0.875, 0.875, 0.284], ["Ge", 0.0, 0.0, 0.2435], ["Ge", 0.25, 0.25, 0.2435], ["Ge", 0.0, 0.5, 0.2435], ["Ge", 0.25, 0.75, 0.2435], ["Ge", 0.5, 0.0, 0.2435], ["Ge", 0.75, 0.25, 0.2435], ["Ge", 0.5, 0.5, 0.2435], ["Ge", 0.75, 0.75, 0.2435], ["Ge", 0.125, 0.375, 0.2029], ["Ge", 0.375, 0.125, 0.2029], ["Ge", 0.125, 0.875, 0.2029], ["Ge", 0.375, 0.625, 0.2029], ["Ge", 0.625, 0.375, 0.2029], ["Ge", 0.875, 0.125, 0.2029], ["Ge", 0.625, 0.875, 0.2029], ["Ge", 0.875, 0.625, 0.2029], ["Ge", 0.0, 0.25, 0.1623], ["Ge", 0.25, 0.0, 0.1623], ["Ge", 0.0, 0.75, 0.1623], ["Ge", 0.25, 0.5, 0.1623], ["Ge", 0.5, 0.25, 0.1623], ["Ge", 0.75, 0.0, 0.1623], ["Ge", 0.5, 0.75, 0.1623], ["Ge", 0.75, 0.5, 0.1623], ["Ge", 0.125, 0.125, 0.1217], ["Ge", 0.375, 0.375, 0.1217], ["Ge", 0.125, 0.625, 0.1217], ["Ge", 0.375, 0.875, 0.1217], ["Ge", 0.625, 0.125, 0.1217], ["Ge", 0.875, 0.375, 0.1217], ["Ge", 0.625, 0.625, 0.1217], ["Ge", 0.875, 0.875, 0.1217], ["Ge", 0.9971, 0.9991, 0.0806], ["Ge", 0.2536, 0.2502, 0.0807], ["Ge", 0.0016, 0.4977, 0.0804], ["Ge", 0.254, 0.7498, 0.082], ["Ge", 0.5037, 0.9956, 0.0808], ["Ge", 0.75, 0.2508, 0.08], ["Ge", 0.5003, 0.4999, 0.081], ["Ge", 0.7548, 0.7486, 0.079], ["Ge", 0.1345, 0.3801, 0.0394], ["Ge", 0.3797, 0.1218, 0.0411], ["Ge", 0.1238, 0.8684, 0.0428], ["Ge", 0.3847, 0.6334, 0.0407], ["Ge", 0.6253, 0.3788, 0.0395], ["Ge", 0.8748, 0.1259, 0.0381], ["Ge", 0.6261, 0.8725, 0.0376], ["Ge", 0.8797, 0.619, 0.0378], ["Ge", 0.0278, 0.2338, 0.0022], ["Ge", 0.2301, 0.0128, 0.0059], ["Ge", 0.033, 0.7226, 0.0004], ["Ge", 0.2514, 0.5237, 0.0008], ["Ge", 0.5173, 0.233, 0.0008], ["Ge", 0.7318, 0.0165, 0.9973], ["Ge", 0.521, 0.734, 0.9946], ["Ge", 0.7332, 0.5159, 0.9973], ["O", 0.6374, 0.1344, 0.4283], ["Al", 0.63, 0.1134, 0.5725], ["Ba", 0.9109, 0.8821, 0.6761], ["Al", 0.4827, 0.1279, 0.8019], ["O", 0.1914, 0.5994, 0.654], ["O", 0.206, 0.5453, 0.7605], ["O", 0.1033, 0.7548, 0.7925], ["O", 0.6102, 0.1421, 0.7726], ["Al", 0.603, 0.9045, 0.8329], ["Al", 0.7603, 0.6715, 0.5025], ["O", 0.3941, 0.3277, 0.5183], ["O", 0.8689, 0.7722, 0.5155], ["O", 0.0347, 0.6781, 0.5757], ["O", 0.8053, 0.2983, 0.4482], ["Ba", 0.4727, 0.6404, 0.7901], ["Al", 0.5686, 0.4806, 0.6472], ["O", 0.5507, 0.9596, 0.7201], ["O", 0.9277, 0.348, 0.5149], ["O", 0.667, 0.9557, 0.8761], ["Ba", 0.2564, 0.6598, 0.5896], ["O", 0.9904, 0.4784, 0.4492], ["O", 0.0544, 0.0485, 0.822], ["Ba", 0.7807, 0.2533, 0.9275], ["O", 0.8422, 0.3512, 0.8078], ["Ba", 0.2491, 0.9797, 0.4728], ["O", 0.5199, 0.2294, 0.5767], ["Al", 0.0259, 0.0329, 0.8701], ["O", 0.4498, 0.1692, 0.66], ["O", 0.9999, 0.273, 0.9544], ["Al", 0.3761, 0.3703, 0.9305], ["O", 0.058, 0.3457, 0.7699], ["O", 0.3697, 0.0854, 0.7693], ["Al", 0.5531, 0.2454, 0.6292], ["O", 0.4655, 0.3851, 0.6248], ["Ba", 0.1573, 0.1373, 0.7489], ["O", 0.258, 0.32, 0.7244], ["Al", 0.4053, 0.9634, 0.7366], ["O", 0.6279, 0.1312, 0.9831], ["O", 0.7971, 0.04, 0.7243], ["O", 0.15, 0.6306, 0.9818], ["O", 0.3695, 0.8304, 0.7592], ["Ba", 0.3385, 0.0131, 0.5672], ["O", 0.2783, 0.6067, 0.8348], ["O", 0.2667, 0.8271, 0.5266], ["O", 0.677, 0.3012, 0.865], ["O", 0.8469, 0.8022, 0.8916], ["Al", 0.639, 0.5912, 0.5697], ["Ba", 0.4242, 0.6825, 0.4895], ["O", 0.8719, 0.5562, 0.767], ["O", 0.3856, 0.9287, 0.6297], ["O", 0.0986, 0.0944, 0.5554], ["Ba", 0.6603, 0.6461, 0.8993], ["O", 0.6708, 0.1285, 0.621], ["O", 0.4656, 0.2688, 0.9551], ["O", 0.0428, 0.6351, 0.8943], ["O", 0.6052, 0.4791, 0.8275], ["Al", 0.746, 0.4206, 0.8386], ["Ba", 0.8186, 0.1324, 0.8128], ["Al", 0.8981, 0.647, 0.5992], ["O", 0.7929, 0.5722, 0.5704], ["O", 0.6981, 0.9221, 0.7919], ["O", 0.0419, 0.5227, 0.8234], ["O", 0.8386, 0.7812, 0.6177], ["Al", 0.1943, 0.9734, 0.9158], ["Ba", 0.1509, 0.3411, 0.5385], ["O", 0.2944, 0.0003, 0.702], ["Ba", 0.4819, 0.2975, 0.7234], ["Al", 0.5355, 0.3598, 0.8523], ["Al", 0.1584, 0.6168, 0.8031], ["Al", 0.1472, 0.4219, 0.7361], ["Al", 0.8733, 0.4199, 0.4749], ["O", 0.7255, 0.7566, 0.4575], ["O", 0.0704, 0.896, 0.8948], ["O", 0.2592, 0.5247, 0.4921], ["Al", 0.9503, 0.4423, 0.7885], ["O", 0.6715, 0.351, 0.6474], ["O", 0.1257, 0.1286, 0.4203], ["O", 0.7632, 0.9784, 0.95], ["O", 0.246, 0.3101, 0.9149], ["O", 0.0331, 0.3635, 0.8834], ["O", 0.7694, 0.4587, 0.9536], ["Al", 0.665, 0.0093, 0.7493], ["O", 0.2769, 0.7848, 0.4428], ["O", 0.7689, 0.525, 0.4859], ["O", 0.4771, 0.9763, 0.4555], ["O", 0.5589, 0.4685, 0.5535], ["O", 0.634, 0.6307, 0.9822], ["O", 0.9281, 0.5406, 0.6354], ["Al", 0.3406, 0.0526, 0.6565], ["Al", 0.795, 0.9452, 0.9016], ["Al", 0.4384, 0.3791, 0.5692], ["O", 0.9948, 0.6954, 0.6941], ["O", 0.4617, 0.4454, 0.4486], ["O", 0.5654, 0.7578, 0.841], ["Al", 0.985, 0.508, 0.8721], ["O", 0.4492, 0.2667, 0.823], ["O", 0.0019, 0.9611, 0.4527], ["Ba", 0.8325, 0.1835, 0.6685], ["O", 0.3051, 0.9088, 0.8895], ["Ba", 0.2587, 0.9066, 0.8191], ["O", 0.0459, 0.2824, 0.6063], ["O", 0.4871, 0.0084, 0.8328], ["Ba", 0.8439, 0.3623, 0.5862], ["O", 0.831, 0.5214, 0.8652], ["O", 0.2964, 0.4393, 0.579], ["O", 0.5789, 0.6304, 0.418], ["O", 0.48, 0.7764, 0.9488], ["O", 0.7321, 0.1404, 0.5357], ["O", 0.5673, 0.9755, 0.5644], ["O", 0.8824, 0.0618, 0.884], ["O", 0.1081, 0.6442, 0.4144], ["Ba", 0.9303, 0.1346, 0.4999], ["Ba", 0.6631, 0.9315, 0.5012], ["Ba", 0.2901, 0.6762, 0.906], ["O", 0.3348, 0.4923, 0.9594], ["Ba", 0.6147, 0.325, 0.4993], ["O", 0.9774, 0.0464, 0.6301], ["Al", 0.3387, 0.4021, 0.4776], ["O", 0.1246, 0.1118, 0.9011], ["O", 0.131, 0.1232, 0.9913], ["O", 0.2611, 0.2898, 0.4527], ["Al", 0.1017, 0.2654, 0.9158], ["Ba", 0.9669, 0.8901, 0.5674], ["O", 0.2646, 0.9621, 0.9601], ["O", 0.9806, 0.7878, 0.9594], ["Ba", 0.5944, 0.8654, 0.6298], ["O", 0.2253, 0.1173, 0.6283], ["Al", 0.9856, 0.7687, 0.91], ["Al", 0.0456, 0.573, 0.6672], ["Ba", 0.239, 0.3681, 0.8392], ["Ba", 0.236, 0.3579, 0.6464], ["Ba", 0.8855, 0.7412, 0.8067], ["Al", 0.084, 0.1324, 0.6058], ["O", 0.4474, 0.4193, 0.8889], ["O", 0.5622, 0.5057, 0.6966], ["O", 0.5909, 0.6093, 0.6181], ["O", 0.6282, 0.6963, 0.5309], ["Ba", 0.2139, 0.7372, 0.7149], ["Ba", 0.4863, 0.9983, 0.9175], ["Ba", 0.0821, 0.6818, 0.4936], ["Ba", 0.7966, 0.5424, 0.7012], ["O", 0.0533, 0.4467, 0.697]]}, "definitions": "The barrier for holes is the channel's valence edge less the insulator's, and that for electrons is the insulator's conduction edge less the channel's. By our own rule, the glass's valence edge passes over one filled level for every 20 anions, which in oxides usually puts it 0.2 to 0.7 eV under the highest, and with nitrogen can put it further. Its conduction edge passes over up to as many empty levels that are spread over fewer than ten atoms.", "run_times": ["r²SCAN and HSE06 on the channel's crystal in our DFT code (8 atoms): 44 s on 16 vCPUs (Intel Xeon).", "melt, quench and vibrations of the glass with PET-MAD, 6 runs (108 atoms): 2,791 to 3,076 s each on 4 vCPUs (AMD EPYC).", "r²SCAN relaxation of the glass in our DFT code, 6 runs (108 atoms): 156 to 1,293 s each on 16 vCPUs (AMD EPYC, Intel Xeon).", "levels of the glass in our DFT code, once with HSE06 and twice with dielectric-dependent PBE0, 6 runs (108 atoms): 213 to 535 s each on 16 vCPUs (AMD EPYC, Intel Xeon).", "melt and quench of the insulator on the channel with PET-MAD, 10 runs (230 atoms): 974 to 2,464 s each on 16 vCPUs (AMD EPYC).", "r²SCAN relaxation of the stack in our DFT code, 10 runs (230 atoms): 240 to 545 s each on 16 vCPUs (AMD EPYC, Intel Xeon)."]}